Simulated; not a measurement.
{"formula": "Sr2CaAgN", "space_group": "P4/mmm", "property": "optical response and colour of a metal", "method": {"name": "r²SCAN+rVV10", "program": "dft", "known_error": "In our tests on 21 metals, its reflectance near 633 nm missed the measured one by 4 percentage points in the median, but by 19 to 28 in copper, TiN and AuAl₂, and in an earlier test by 38 in VN."}, "notes": ["The spectrum is that of independent particles, without local fields or spin–orbit coupling. The free electrons' damping isn't calculated, but taken as 0.1 eV. The transitions between bands are smeared by 0.1 eV, and their lifetimes, which would smooth peaks and dips, are left out.", "A reflectance is a flat surface's at normal incidence, and the colour is that of its mirror reflection in daylight. They and ε are means over polarisations. The film is free-standing and has that mean ε, and the sunlight is AM1.5G. The sphere is far smaller than the wavelength, and a value for a range is a mean over photon energy. The dip is the lowest clear local minimum from 390 to 750 nm, and its place is only rough.", "r²SCAN+rVV10 puts the filled d bands of Ag too high, so any transitions from them begin too low, in a true metal by some tenths of an eV.", "The lowest plasmon is taken as the first energy at which ε₁ rises through zero with an ε₂ under 2, or under 5 if that zero is sharp. The strongest peak of energy loss can lie far higher."], "values": {"unscreened_plasma_energy_of_free_electrons_eV": 3.36, "least_unscreened_plasma_energy_over_polarisations_eV": 3.24, "polarisation_of_plasmon_and_onset": "none, as they are those of the mean ε", "lowest_plasmon_eV": 6.07, "interband_onset_eV": null, "reflectance_percent": {"450 nm": 32, "550 nm": 22, "633 nm": 20, "650 nm": 19}, "permittivity_at_633_nm": {"ε1": 2.7, "ε2": 3.8}, "dip_in_reflectance": {"wavelength_nm": 700, "reflectance_percent": 16}, "interband_ε2": {"0.5 eV": 33, "0.75 eV": 9.0, "1 eV": 4.6, "1.25 eV": 3.0, "1.5 eV": 2.5, "2 eV": 3.8, "3 eV": 9.0, "5 eV": 3.0}, "colour_CIELAB": {"L*": 55, "a*": -1, "b*": -14, "C*": 14}, "sunlight_absorbed_by_an_opaque_piece_percent": 55, "daylight_through_a_10_nm_film_percent": 62, "width_of_hyperbolic_range_eV": 0.0, "absorption_of_a_small_sphere_in_water_um2_per_um3": {"400 to 700 nm": 18, "700 to 1350 nm": 24}, "mean_interband_ε2_from_800_to_2500_nm": 7.2}, "structure": {"cell": {"a": 5.227, "c": 4.808}, "sites": [["Sr", "2e", 0, 0.5, 0.5], ["Ca", "1a", 0, 0, 0], ["Ag", "1c", 0.5, 0.5, 0], ["N", "1b", 0, 0, 0.5]], "relaxed_in": "r²SCAN+rVV10", "starting_structure": "a calculated one from the Alexandria database"}, "ground_state": {"method": "r²SCAN+rVV10", "program": "dft", "energy_above_hull_meV_per_atom": 88, "magnetic_order": "none"}, "notes_on_the_results": {"notes": ["The free electrons' plasma energy is 3.36 eV (3.4 across c and 3.2 along c). The mean ε₁ first rises through zero at 1.65 eV, but with an ε₂ of 2.6 that is too damped to count as a plasmon. With such a loss a zero counts only if its width is under a fifth of its energy, and this one's width is 0.43 eV. The lowest zero that is sharp, or has little loss, is the plasmon at 6.07 eV. By axis, the lowest plasmons are: 4.35 eV (a zero at 1.64 eV is too damped) across c and 6.13 eV (a zero at 1.68 eV is too damped) along c.", "Up to 8 eV, the mean ε₂ of the transitions between bands has local peaks of 9.0 at 3.0 eV and 3.6 at 5.4 eV. It is already over 1 at 0.3 eV, the lowest energy that is looked at, so no onset is given. A clear window, in which it stays under 1 just above the plasmon, is looked for only where the plasmon lies under 5 eV.", "At 633 nm, depending on the polarisation, it reflects 19% across c and 22% along c, a contrast of 3 points.", "Between 0.5 and 5 eV, a small sphere of it in water absorbs with its most prominent peak at 4.16 eV, where its cross-section for each volume is 80 μm² per μm³ and ε is −1.2 + 4.2i for the polarisation that absorbs most. The sphere's plasmon needs ε₁ near −3.5 and a small ε₂.", "From 3.00 eV to 3.40 eV, ε₁ is negative for one polarisation and positive for another, and that is the widest of several such stretches. But to count as hyperbolic it has to be larger in size than ε₂ in both, and no such range is 0.05 eV wide. Within that stretch it comes nearest at 3.14 eV, where ε is −2.2 + 8.5i across c and 2.1 + 8.2i along c."]}, "run_times": {"this_property": ["r²SCAN+rVV10 single point with independent-particle optics (5 atoms, 432 k-points, 80 bands, k·p interpolation between the k-points): 32 s on 4 vCPUs (Intel Xeon)."]}}